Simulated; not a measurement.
{"material": "amorphous SiO₂/largely crystalline HfO₂ with an oxide layer of 50% La and 50% Pm", "family": "dipole layers between amorphous silica and largely crystalline hafnia", "design": {"dopant": "La", "codopant": "Pm", "share": 50}, "added_cations_1e14_per_cm2": {"La": 3.63, "Pm": 3.63}, "method": "Learned potentials made this structure. NEP89 quenched the two films, and PET-MAD relaxed them, and then, with every mass set to 25 u, melted the middle of the stack at 5000 K, held it at 3200 K for 4.5 ps, cooled it to 1400 K in 9 ps and then to 100 K, and relaxed it. r²SCAN in our DFT code at 500 eV (PAW, Γ point, dipole correction) then relaxed it for up to 12 steps, towards 0.12 eV/Å. Atoms tagged 0 stayed where the potentials put them, and those tagged 2 moved as one body. The undoped stacks' and crystalline oxides' values were calculated beforehand in our DFT code, with the same PAW files. A threshold shift is the vacuum step of a blank, which is the same stack with a layer of HfO₂, less this stack's. The learned potential is poor for open 4f shells, so it melted La in place of Pm, and only the DFT relaxation tells the two apart. There Pm is trivalent, with its 4f electrons held in the core, so their levels are left out of the gap.", "check_against_measurements": "This method missed its check: for six elements, differences between mean shifts were 0.32 V off, where 0.25 was allowed and predicting no change gives 0.44. That supports a large change's direction, and not its size. The other quantities are unchecked. No measured shift was compared for Pm.", "limits": "There is no silicon channel, gate metal or fixed charge, and the layer was put at the interface by hand. The potentials have no explicit long-range electrostatics. PET-MAD's energies favour large dipoles more than r²SCAN's do, so it probably exaggerates differences between layers. The slab's free faces can set its gap. The melt's height is fixed by an assumed volume for each oxide, which the added thickness mostly repeats.", "note": "This is one small glass. Its step scatters from glass to glass by 0.6 to 1.2 V, depending on the layer, so only the mean of many is a prediction. A state's shares are as our DFT code divides it among the atoms, and another division would give other shares.", "caution": "Some of these results are doubtful; see the notes after them.", "zero_of_the_shifts": "The blank only adds HfO₂ to HfO₂, which should shift nothing, yet its vacuum step lies 0.26 ± 0.05 V from that of the stack with no layer, for an unknown cause. So the zero of these shifts is unsure by about that much, and those from the blank were mostly more negative than the measured ones.", "threshold_shift_of_all_cells_V": {"mean": -0.675, "standard_error": 0.064, "cells": 128, "mean_from_the_stack_with_no_layer": -0.411}, "r2SCAN": {"vacuum_step_hafnia_less_silica_eV": -0.073, "slab_gap_eV": 4.195, "highest_filled_state_shares": {"Si": 0.0, "O": 0.95, "Hf": 0.04, "Pm": 0.0, "La": 0.01}, "lowest_empty_state_shares": {"Si": 0.01, "O": 0.45, "Hf": 0.45, "Pm": 0.07, "La": 0.02}, "threshold_shift_V": -0.324, "largest_force_left_eV_per_angstrom": 0.603, "dopants": {"La": {"effective_coordination_number": 5.53, "oxygen_bond_angstrom": 2.432, "share_of_its_oxygens_on_Si": 0.73, "share_of_its_oxygens_on_Hf": 0.45}, "Pm": {"effective_coordination_number": 6.21, "oxygen_bond_angstrom": 2.442, "share_of_its_oxygens_on_Si": 0.48, "share_of_its_oxygens_on_Hf": 0.6}}, "Si_O_Si_bridges": 38, "oxygens_on_one_Si": 20, "O_O_bonds": 0}, "structure_from_the_learned_potentials": {"cell_angstrom": [10.5, 10.5, 30.0], "elements": "Si O O Si Si Si Si O O Si Si O Si O O O O O O Si O O Si O O O O Si O Si O Si O O O O O O Si O O O Si O Si O Si Si O Si O Si Si O O Si O O O O O O O Si O Si O O O O O O O O O O Hf O O O O O O Hf Hf O Hf Hf Hf Hf O Hf O O Hf Hf Hf O O O O O O Hf Hf O O O O O O O Hf O O Hf O O O O O Hf O Hf O O O O O O O Hf O Hf O Hf Hf O O O Hf O Hf Hf O O Pm O Pm O O O La La O La O Pm O Pm La O O O", "tags": "11100111110010101000110110011010100010101011100001110010100110110111010111121121121111111211121121112122112111212211122121112212122112112111221111111111111111111111", "positions_angstrom": [[1.332, 10.436, 14.723], [5.04, 5.392, 9.812], [4.834, 3.536, 12.396], [3.596, 3.694, 6.419], [5.059, 10.08, 8.239], [10.432, 1.018, 12.26], [0.723, 5.631, 12.796], [1.258, 8.277, 10.223], [3.772, 2.548, 15.818], [2.256, 7.871, 11.473], [6.963, 6.134, 8.006], [6.933, 4.547, 8.297], [10.395, 9.098, 10.52], [4.485, 0.013, 5.029], [1.735, 4.323, 16.638], [4.47, 0.942, 7.543], [6.413, 1.402, 13.868], [0.477, 1.61, 7.686], [4.698, 9.013, 7.091], [1.615, 8.083, 6.878], [4.128, 5.199, 15.871], [9.914, 5.978, 9.19], [4.222, 6.594, 6.372], [0.299, 2.22, 11.126], [0.739, 1.128, 13.68], [10.227, 4.294, 7.028], [6.672, 10.283, 8.406], [7.91, 0.778, 13.854], [2.889, 2.786, 10.776], [5.058, 1.201, 6.026], [8.802, 1.117, 12.463], [3.952, 9.093, 5.627], [9.984, 10.284, 9.481], [4.401, 7.62, 5.091], [2.312, 8.982, 5.669], [0.42, 6.954, 6.806], [3.448, 6.883, 11.226], [8.428, 6.353, 7.304], [3.326, 3.958, 16.537], [5.656, 6.439, 7.114], [2.932, 9.353, 11.877], [4.059, 3.789, 7.967], [4.31, 9.867, 11.154], [4.533, 0.94, 11.58], [5.337, 4.138, 8.923], [4.502, 2.638, 5.575], [7.608, 0.792, 7.507], [0.862, 3.185, 7.503], [8.03, 2.126, 8.378], [8.673, 6.631, 10.078], [7.97, 3.55, 12.858], [1.422, 3.399, 10.558], [9.959, 5.845, 7.544], [2.048, 3.235, 6.403], [9.195, 8.019, 10.738], [10.395, 0.1, 7.94], [7.24, 7.087, 9.315], [1.39, 3.783, 8.93], [3.802, 5.15, 5.771], [4.238, 9.736, 9.558], [5.514, 8.993, 11.761], [8.996, 0.065, 7.078], [1.309, 5.142, 14.188], [4.427, 2.536, 11.222], [0.916, 9.347, 7.679], [8.296, 4.964, 13.555], [5.526, 2.823, 9.959], [7.646, 9.685, 14.104], [6.688, 1.162, 6.19], [1.036, 4.679, 11.475], [2.917, 7.122, 7.287], [8.067, 5.422, 10.947], [3.974, 0.576, 20.918], [4.59, 1.437, 18.193], [9.286, 7.533, 21.128], [6.832, 0.303, 24.971], [0.631, 0.039, 18.779], [2.965, 10.399, 14.633], [8.762, 6.079, 23.331], [2.698, 10.308, 18.493], [4.767, 9.606, 16.515], [10.026, 4.039, 22.59], [9.453, 7.002, 16.76], [2.969, 1.799, 19.514], [1.346, 4.446, 18.703], [6.66, 4.413, 20.07], [5.689, 3.2, 18.693], [6.294, 6.502, 20.04], [0.262, 2.382, 21.684], [5.359, 5.879, 23.841], [1.076, 6.445, 18.299], [5.692, 2.206, 21.945], [6.296, 4.685, 17.355], [3.672, 9.47, 23.799], [8.193, 0.98, 19.224], [10.413, 5.97, 22.081], [7.698, 7.657, 22.625], [4.35, 3.09, 20.485], [9.597, 0.93, 17.766], [9.3, 2.555, 20.285], [6.744, 4.88, 24.815], [6.74, 7.42, 16.319], [0.464, 7.58, 23.095], [5.592, 9.922, 23.781], [7.827, 5.84, 16.669], [6.79, 8.266, 20.797], [7.506, 2.746, 22.882], [6.287, 6.148, 22.052], [1.299, 0.646, 16.215], [3.418, 7.881, 21.291], [2.084, 2.542, 22.716], [4.383, 7.591, 14.517], [2.836, 0.614, 22.544], [6.157, 7.95, 23.951], [4.885, 7.339, 18.918], [9.954, 7.364, 18.998], [2.827, 5.497, 19.913], [6.477, 0.335, 22.164], [4.718, 4.166, 22.818], [10.413, 8.943, 17.838], [3.605, 6.61, 24.343], [3.04, 4.22, 21.727], [3.628, 3.796, 18.152], [2.737, 7.386, 19.392], [8.64, 9.336, 23.242], [9.984, 0.871, 22.686], [6.422, 1.651, 20.052], [8.996, 2.466, 24.92], [0.992, 8.379, 20.108], [1.932, 5.705, 22.309], [4.552, 1.356, 23.368], [4.678, 7.215, 16.359], [8.032, 6.301, 18.87], [8.274, 0.995, 23.802], [2.938, 7.607, 17.248], [10.312, 9.341, 21.93], [8.398, 4.122, 24.016], [1.674, 3.342, 20.403], [1.42, 0.822, 20.694], [10.247, 5.297, 20.121], [2.555, 7.738, 23.099], [1.55, 9.669, 22.847], [8.598, 4.166, 19.353], [3.404, 0.54, 16.651], [8.528, 4.598, 15.194], [9.556, 10.255, 20.178], [10.289, 2.633, 16.163], [8.756, 1.214, 15.162], [8.635, 9.428, 16.288], [0.191, 9.991, 11.838], [7.667, 2.724, 18.17], [6.854, 5.737, 13.656], [1.171, 6.902, 15.765], [5.201, 9.646, 14.048], [9.603, 5.773, 13.034], [5.801, 3.568, 14.407], [1.407, 2.153, 18.255], [8.12, 3.11, 10.439], [0.487, 9.081, 14.839], [5.351, 9.772, 19.458], [5.608, 6.536, 11.633], [1.235, 7.179, 12.561], [9.86, 4.28, 17.81], [7.295, 9.993, 18.27]]}, "structure_after_r2SCAN": {"cell_angstrom": [10.5, 10.5, 30.0], "elements": "Si O O Si Si Si Si O O Si Si O Si O O O O O O Si O O Si O O O O Si O Si O Si O O O O O O Si O O O Si O Si O Si Si O Si O Si Si O O Si O O O O O O O Si O Si O O O O O O O O O O Hf O O O O O O Hf Hf O Hf Hf Hf Hf O Hf O O Hf Hf Hf O O O O O O Hf Hf O O O O O O O Hf O O Hf O O O O O Hf O Hf O O O O O O O Hf O Hf O Hf Hf O O O Hf O Hf Hf O O Pm O Pm O O O La La O La O Pm O Pm La O O O", "tags": "11100111110010101000110110011010100010101011100001110010100110110111010111121121121111111211121121112122112111212211122121112212122112112111221111111111111111111111", "positions_angstrom": [[1.949, 10.924, 14.512], [5.034, 5.425, 9.739], [5.043, 3.676, 12.303], [3.596, 3.694, 6.419], [5.059, 10.08, 8.239], [10.676, 1.157, 12.11], [0.841, 5.668, 12.824], [1.198, 8.241, 10.406], [4.186, 3.022, 15.659], [2.348, 7.981, 11.544], [6.963, 6.134, 8.006], [6.933, 4.547, 8.297], [10.357, 9.128, 10.584], [4.485, 0.013, 5.029], [2.356, 4.984, 16.473], [4.47, 0.942, 7.543], [6.78, 1.63, 13.828], [0.477, 1.61, 7.686], [4.698, 9.013, 7.091], [1.615, 8.083, 6.878], [4.844, 5.499, 15.731], [10.007, 6.08, 9.162], [4.222, 6.594, 6.372], [0.505, 2.25, 10.916], [1.25, 1.362, 13.317], [10.227, 4.294, 7.028], [6.672, 10.283, 8.406], [8.352, 1.25, 13.817], [3.041, 2.97, 10.73], [5.058, 1.201, 6.026], [9.082, 1.506, 12.328], [3.952, 9.093, 5.627], [9.995, 10.269, 9.482], [4.401, 7.62, 5.091], [2.312, 8.982, 5.669], [0.42, 6.954, 6.806], [3.537, 7.09, 11.062], [8.428, 6.353, 7.304], [3.873, 4.423, 16.416], [5.656, 6.439, 7.114], [2.939, 9.494, 11.897], [4.059, 3.789, 7.967], [4.371, 9.988, 11.258], [4.603, 1.077, 11.571], [5.361, 4.157, 8.889], [4.502, 2.638, 5.575], [7.608, 0.792, 7.507], [0.862, 3.185, 7.503], [8.03, 2.126, 8.378], [8.736, 6.641, 10.038], [8.217, 3.858, 12.941], [1.547, 3.493, 10.523], [9.959, 5.845, 7.544], [2.048, 3.235, 6.403], [9.145, 8.047, 10.75], [10.395, 0.1, 7.94], [7.27, 7.102, 9.304], [1.39, 3.783, 8.93], [3.802, 5.15, 5.771], [4.342, 9.777, 9.638], [5.575, 9.154, 11.912], [8.996, 0.065, 7.078], [1.105, 5.003, 14.25], [4.538, 2.647, 11.197], [0.916, 9.347, 7.679], [8.461, 5.387, 13.419], [5.626, 2.862, 9.92], [8.335, 10.152, 14.156], [6.688, 1.162, 6.19], [1.192, 4.742, 11.504], [2.917, 7.122, 7.287], [8.164, 5.353, 10.8], [4.606, 1.196, 20.702], [5.203, 2.102, 18.016], [9.901, 8.191, 20.958], [7.47, 0.969, 24.776], [1.232, 0.786, 18.614], [3.582, 10.81, 14.524], [9.4, 6.746, 23.136], [3.275, 10.922, 18.333], [5.39, 10.291, 16.572], [10.664, 4.705, 22.394], [9.982, 7.743, 16.56], [3.616, 2.444, 19.325], [1.93, 5.11, 18.538], [7.345, 5.046, 20.009], [6.28, 3.95, 18.619], [6.888, 7.178, 19.813], [0.884, 3.052, 21.489], [5.998, 6.546, 23.645], [1.604, 7.088, 18.134], [6.352, 2.859, 21.755], [6.636, 5.88, 17.617], [4.311, 10.137, 23.604], [8.801, 1.668, 18.977], [11.051, 6.644, 21.899], [8.337, 8.324, 22.43], [4.977, 3.743, 20.326], [10.197, 1.647, 17.544], [9.946, 3.202, 20.054], [7.382, 5.547, 24.619], [7.189, 8.056, 16.002], [1.102, 8.246, 22.9], [6.23, 10.588, 23.585], [8.355, 6.621, 16.562], [7.418, 8.925, 20.527], [8.144, 3.412, 22.686], [6.901, 6.843, 21.844], [1.811, 1.329, 15.887], [4.058, 8.504, 21.142], [2.722, 3.209, 22.52], [4.629, 7.906, 14.786], [3.474, 1.28, 22.348], [6.796, 8.616, 23.756], [5.453, 8.141, 18.75], [10.558, 8.069, 18.849], [3.46, 6.146, 19.711], [7.116, 1.001, 21.968], [5.356, 4.832, 22.622], [11.13, 9.631, 17.691], [4.244, 7.277, 24.148], [3.665, 4.868, 21.576], [4.197, 4.359, 18.018], [3.316, 8.05, 19.282], [9.279, 10.003, 23.047], [10.623, 1.537, 22.491], [7.052, 2.316, 19.837], [9.635, 3.133, 24.725], [1.584, 8.991, 20.017], [2.571, 6.372, 22.113], [5.191, 2.023, 23.172], [5.274, 7.405, 16.541], [8.701, 6.972, 18.728], [8.912, 1.661, 23.606], [3.512, 8.044, 17.182], [10.948, 10.012, 21.742], [9.037, 4.788, 23.821], [2.305, 3.991, 20.207], [2.022, 1.482, 20.508], [10.871, 5.938, 19.951], [3.194, 8.404, 22.903], [2.189, 10.336, 22.652], [9.242, 4.845, 19.192], [3.95, 1.1, 16.489], [8.669, 5.284, 15.093], [10.136, 10.937, 19.968], [10.92, 3.332, 15.892], [9.297, 1.896, 14.972], [9.458, 10.202, 16.175], [0.145, 10.077, 11.86], [8.168, 3.541, 17.934], [7.017, 6.117, 13.336], [1.853, 7.545, 15.558], [5.917, 9.685, 14.25], [9.768, 6.109, 12.779], [6.139, 3.82, 14.217], [2.053, 2.76, 18.028], [8.097, 3.133, 10.428], [1.094, 9.583, 14.754], [5.957, 10.462, 19.015], [5.688, 6.731, 11.43], [1.63, 7.142, 12.807], [10.491, 4.859, 17.613], [7.981, 10.653, 18.01]]}, "notes_on_the_results": {"known_limit": "Where our DFT code holds a lanthanide's 4f shell in the core, it uses pslibrary's PAW files with an added f projector. That projector was set by agreement with VASP, so a repeat in VASP isn't wholly independent. "}, "run_times": ["melt and quench of 2 cells with the learned potential PET-MAD, 64 runs (164 atoms): 2,078 to 4,706 s each on 4 vCPUs (AMD EPYC, Intel Xeon).", "r²SCAN relaxation in our DFT code, 128 runs (164 atoms): 149 to 1,070 s each on 16 vCPUs (AMD EPYC, Intel Xeon).", "HSE06 single point in our DFT code, 4 runs (164 atoms): 526 to 915 s each on 16 vCPUs (AMD EPYC, Intel Xeon)."]}